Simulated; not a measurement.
{"series": "Mn adatoms on faces of Fe", "what_changes": "the face", "about": "These values are gathered from the members' own records, and the series may have further members that aren't given here. A pair of members is compared in the methods that have both. The methods disagree on it if two put it in opposite orders, each by more than any stated margin, and it's otherwise too close to tell if one is within that margin. Signs are counted likewise. A percentage is null where the mean size is within the margin. Agreement between methods doesn't show that they're right.", "quantities": [{"quantity": "barrier for hopping, in the easiest direction, in eV", "methods_and_checks": ["Plane-wave PAW in the DFT code. Sites and paths were searched on a learned potential that was corrected to each member's first method, and were converged in every semilocal one, while any hybrid's values are single points. A barrier for hopping is the highest saddle on the lowest route that was found from the adatom's lowest site to a copy of it, less that site's energy. On flat faces, mostly of metals, r²SCAN+rVV10's barriers have a median error of 26% against 87 measurements, which misses our mark of 20%."], "members": [{"member": "Fe(100)", "note": "Its own record lists a doubt.", "RPBE": 0.134, "r²SCAN+rVV10": 0.407}, {"member": "Fe(110)", "note": "Its own record lists a doubt.", "RPBE": 0.135, "r²SCAN+rVV10": 0.25}], "agreement": {"margin": 0.02, "r²SCAN+rVV10 against RPBE": {"on_each_member's_sign": {"agree": 2, "disagree": 0}, "on_each_pair's_order": {"agree": 0, "disagree": 0, "too_close_to_tell": 1}, "mean_difference": 0.194, "mean_absolute_difference_as_percent_of_the_mean_size": 144.2, "mean_absolute_difference_in_changes_between_members_as_percent_of_their_mean_size": null}}}, {"quantity": "adsorption energy, in eV", "methods_and_checks": ["Plane-wave PAW in the DFT code. Sites and paths were searched on a learned potential that was corrected to each member's first method, and were converged in every semilocal one, while any hybrid's values are single points. An adsorption energy is from the clean slab and the free atom, and is negative where the atom binds. Against 26 measured adsorption energies of metal atoms, nearly all on metals, r²SCAN+rVV10's median error is 26% (0.53 eV; always guessing the measured median gives 15%), and it binds too strongly in 21. That misses our mark of 10%."], "members": [{"member": "Fe(100)", "note": "Its own record lists a doubt.", "RPBE": -2.382, "r²SCAN+rVV10": -2.666}, {"member": "Fe(110)", "note": "Its own record lists a doubt.", "RPBE": -3.006, "r²SCAN+rVV10": -3.381}], "agreement": {"margin": 0.02, "r²SCAN+rVV10 against RPBE": {"on_each_member's_sign": {"agree": 2, "disagree": 0}, "on_each_pair's_order": {"agree": 1, "disagree": 0}, "mean_difference": -0.329, "mean_absolute_difference_as_percent_of_the_mean_size": 12.2, "mean_absolute_difference_in_changes_between_members_as_percent_of_their_mean_size": 14.6}}}]}